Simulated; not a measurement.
{"formula": "Ca2Pd5Bi", "space_group": "I4mm", "property": "Bader charges", "method": {"name": "r²SCAN, with Bader's analysis of the density", "program": "our DFT code", "known_error": "In our tests on over 100 crystals, our DFT code's and VASP's mean charges of an element differed by 0.01 e in the median, and by about 0.3 e at most, in perchlorates, where our DFT code's match a calculation with all the electrons."}, "notes": ["Sites are numbered by element in the order of the structure's list, and are given only where an element's atoms differ by 0.05 e or more.", "A Bader charge is not an oxidation state: in a salt it's usually smaller, and in an alloy it also counts how the atoms share the space.", "Our own script averages the atoms' charges, and gives any maximum of the density on a bond between two like atoms of a non-metal or metalloid to those atoms.", "Electrons between the atoms, as in an electride, count as an atom's unless the density has a maximum there.", "The values leave out spin–orbit coupling."], "values": {"mean_charges_e": {"Ca": 1.35, "Pd": -0.56, "Bi": 0.09}, "charges_of_unlike_sites_e": {"Pd1": -0.45, "Pd2": -0.58}, "mean_basin_volumes_Å3": {"Ca": 12.2, "Pd": 20.7, "Bi": 23.5}}, "structure": {"cell": {"a": 6.369, "c": 7.468}, "sites": [["Ca", "4b", 0, 0.5, 0], ["Pd", "2a", 0, 0, 0.0189], ["Pd", "8c", 0.2209, 0.2209, 0.7435], ["Bi", "2a", 0, 0, 0.4115]], "relaxed_in": "r²SCAN", "starting_structure": "a calculated one from the Alexandria database"}, "ground_state": {"method": "r²SCAN", "program": "our DFT code", "energy_above_hull_meV_per_atom": 64, "magnetic_order": "none"}, "run_times": {"this_property": ["Our DFT code, r²SCAN single point with Bader charges (8 atoms, 576 k-points): 21 s on 4 vCPUs (AMD EPYC)."]}}